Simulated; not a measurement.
{"formula": "CuCoO3", "space_group": "R-3", "property": "magnetic ground state among collinear orders", "method": {"name": "r²SCAN+U (U = 3 eV on Cu and 2.3 eV on Co)", "program": "dft", "known_error": "It can choose the wrong order, or give one to a crystal that really has none, and on three antiferromagnets of divalent Cu in our tests, r²SCAN with a U made the strongest coupling 1.3 to 1.9 times the measured one. Its competing phases and elements may have used one too. Put on one zero, their energies agreed within 0.13 meV per atom in nine of ten, but about one magnetic run in fifty ended in another state."}, "notes": ["The moments are spins alone, and a site's is that within a sphere whose radius is about 0.4 of its atom's shortest bond.", "In our tests on ten oxides and oxychlorides of divalent Cu, the gap in r²SCAN with a U missed measured ones by 0.4 eV on average, and was from 1.0 too narrow to 0.4 too wide.", "Where Cu is beyond divalent, the gap and the moments can be false: r²SCAN with a U gave both to LaCuO₃, whose films are paramagnetic metals (Wang et al., arXiv:2504.07369, 2025)."], "caution": "Some of these results are doubtful; see the notes after them.", "values": {"magnetic_order": "antiferromagnetic", "kind_of_order_is_decided_in_this_method": true, "net_moment_μB_per_formula_unit": 0.0, "site_moments_μB": {"Cu": [0.9, -0.9], "Co": [0.08, -0.08]}, "list_of_orders": [{"order": "the ground state's order (spins opposed in all of the Cu–Cu pairs at 2.85 Å and all at 3.89 Å)", "energy_meV_per_magnetic_atom": -32}, {"order": "spins opposed in none of the Cu–Cu pairs at 2.85 Å and all at 3.89 Å", "energy_meV_per_magnetic_atom": -11.8}, {"order": "parallel spins", "energy_meV_per_magnetic_atom": 0}, {"order": "spins opposed in 2/3 of the Cu–Cu pairs at 2.85 Å and all at 3.89 Å", "energy_meV_per_magnetic_atom": 8.0}]}, "structure": {"cell": {"a": 4.85, "c": 13.247}, "sites": [["Cu", "6c", 0, 0, 0.1467], ["Co", "6c", 0, 0, 0.344], ["O", "18f", 0.0106, 0.3095, 0.2533]], "relaxed_in": "r²SCAN+U (U = 3 eV on Cu and 2.3 eV on Co)", "starting_structure": "a calculated one from the Open Quantum Materials Database"}, "ground_state": {"method": "r²SCAN+U", "program": "dft", "energy_above_hull_meV_per_atom": 86}, "notes_on_the_results": {"notes": ["By their coarse meshes of k-points, the list's energies can be several meV off.", "Spins are opposed in all of the Cu–Cu pairs at 2.85 Å and in all at 3.89 Å. The spins form alternating (012) layers, 1.5 to 2.1 Å apart.", "This is the lowest state found from 14 collinear starts. The list's distances and energies, per Cu, are from rougher runs with fewer k-points, on the structure relaxed from parallel spins. With the two compared states relaxed and with the full k-points, this state lies 35 meV per Cu below parallel spins. The list leaves out further states, from +11.3 up."]}}